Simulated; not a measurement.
{"molecule": "furan", "what": "The cross section and rate for the ionisation of furan by electrons, with its polarisability, in the gas", "formula": "C4H4O", "smiles": "c1ccoc1", "about": "Each species is calculated as one molecule in vacuum, in its lowest form found. Molecules are chosen to fill series, and some have never been made.", "series": ["The ions of aromatic heterocycles, in the gas"], "method": {"structure": "The lowest form found of the neutral, a singlet, from starts that the learned potential OrbMol-v2 proposed. It was relaxed in ωB97X-D3(BJ), in PySCF.", "cross_section": "The binary-encounter-Bethe (BEB) model of Kim and Rudd (Phys. Rev. A 50, 3954), a formula with no fitted constant, on the binding and kinetic energies of Hartree–Fock orbitals from PySCF 2.15.1. Those are in def2-TZVP. The level with the largest share (100%) of the orbital that ωB97X-D3(BJ)'s ion lacks is moved to ωB97M-V's vertical ionisation energy, as is any that lies above that, and the others keep Hartree–Fock's energies, which are often too deep. The rates depend strongly on those levels, so they're rougher than the peak. It's the total over all the ions that a collision gives, but leaves out excitation followed by autoionisation. Orbitals of like energies are listed together.", "on_G₀W₀'s_levels": "The same sum, on ωB97X-D3(BJ)'s orbitals in that basis, with their binding energies from PySCF's G₀W₀ (density-fitted, by analytic continuation), and with no level moved. Each estimates a band of the photoelectron spectrum, without spin–orbit coupling, though beyond about 20 eV a real band often breaks up into satellites. Levels that DFT puts deeper than 40 eV only keep DFT's energies, and are marked so. A level's make-up is Löwdin's, in the free atoms' orbitals.", "dipole_and_polarisability": "ωB97M-V without its VV10 term, in PySCF, with all electrons in x2c-TZVPPall and diffuse functions. The polarisability is the electronic part alone, from the dipole in small static fields."}, "checks_against_measurements": ["On 13 measured peak cross sections of main-group molecules (etchants, CO2 and halides of Si, Ga, Ge and Sn), BEB on Hartree–Fock's levels is off by a mean of 1.54 Å² (20.6%), and it misses the limits that were set beforehand (20% in values, 50% in their differences, and 85% of those with the right sign). Its mean signed error is -9.8%, and its largest is 3.71 Å². Its differences between related molecules are 38% off, and 10 of the 11 that are clearly not zero have the right sign. On those 13, BEB on G₀W₀'s levels is off by 22.7%, and misses the limits too. On 7 more (alcohols, oxides of nitrogen and C2H2), which are too few to judge, the two are off by 12.5% and 20.6%, or 16.1% and 19.5% with a rough value for SiMe4.", "The rates, and the cross sections away from the peak, aren't checked.", "On 240 measured photoelectron bands up to 20 eV, of 50 small closed-shell molecules with no metal (matched in order), G₀W₀ is off by a mean of 0.24 eV (1.6%) and at most 1.0 eV, which passes the limit of 3% that was set beforehand. On 58 measured first bands of closed shells, many with heavy atoms, G₀W₀ is off by a mean of 0.15 eV (1.3%) and at most 0.5 eV, which passes the limit of 3% that was set beforehand. Radicals' aren't checked.", "On 16 measured polarisabilities (of hydrides, halides, three metallocenes and OsO4), ωB97M-V is off by a mean of 0.31 Å³ (3.6%), which passes the limit of 6% that was set beforehand, as do its trends. Its mean signed error is -2.2%, and its largest is 0.93 Å³. Its differences between related molecules are 11% off, and 23 of the 23 that are clearly not zero have the right sign."], "vertical_ionisation_energy_eV": {"ωB97M-V": 8.93, "PBE0-D3(BJ)": 8.89, "r²SCAN-D4": 8.82, "B2GP-PLYP-D3(BJ)": 8.98, "CCSD(T)": 9.09}, "Hartree–Fock_orbitals_[binding_eV,kinetic_eV,electrons]": [[8.7, 30.6, 2, "moved to the ionisation energy"], [10.8, 37.8, 2], [14.7, 45.8, 2], [15.3, 48.8, 2], [15.7, 36.3, 2], [16.6, 42.5, 2], [17.3, 46.1, 2], [20.1, 34.6, 2], [21.2, 41.4, 2], [22.0, 44.4, 2], [27.3, 46.9, 2], [29.5, 47.2, 2], [39.7, 67.5, 2], [306.3, 435.9, 8], [561.1, 794.4, 2]], "BEB_cross_section_Å²": {"10 eV": 0.191, "12 eV": 0.67, "15 eV": 1.44, "20 eV": 3.12, "30 eV": 6.03, "50 eV": 8.72, "70 eV": 9.45, "100 eV": 9.37, "200 eV": 7.63, "500 eV": 4.57, "1000 eV": 2.8}, "its_peak": {"eV": 80, "Å²": 9.51}, "BEB_rate_coefficient_for_Maxwellian_electrons_m³_per_s": {"kT = 2 eV": {"value": 3.1e-16, "with_the_methods'_highest_and_lowest_ionisation_energies": [2.9e-16, 3.3e-16]}, "kT = 3 eV": {"value": 2.1e-15, "with_the_methods'_highest_and_lowest_ionisation_energies": [2e-15, 2.2e-15]}, "kT = 5 eV": {"value": 1.2e-14, "with_the_methods'_highest_and_lowest_ionisation_energies": [1.2e-14, 1.3e-14]}, "kT = 10 eV": {"value": 6.2e-14, "with_the_methods'_highest_and_lowest_ionisation_energies": [6.1e-14, 6.3e-14]}}, "on_G₀W₀'s_levels": {"G₀W₀_levels_[binding_eV,kinetic_eV,electrons,make-up]": [[9.0, 32.7, 2, "99% C 2p"], [10.4, 41.6, 2, "68% C 2p, 30% O 2p"], [13.4, 55.6, 2, "43% C 2p, 42% O 2p"], [14.0, 42.9, 2, "60% C 2p, 20% O 2p"], [14.5, 37.4, 2, "69% C 2p, 26% H 1s"], [15.3, 44.3, 2, "54% O 2p, 43% C 2p"], [15.5, 42.9, 2, "42% C 2p, 29% H 1s"], [18.3, 35.6, 2, "43% C 2p, 23% H 1s"], [19.1, 40.1, 2, "42% C 2p, 27% C 2s"], [19.8, 45.5, 2, "41% C 2p, 23% O 2p"], [23.9, 48.4, 2, "52% C 2s, 22% O 2p"], [25.2, 48.5, 2, "52% C 2s, 28% C 2p"], [33.8, 67.8, 2, "55% O 2s, 20% C 2p"], [280.2, 435.4, 8, "99% C 1s", "DFT's"], [524.7, 793.8, 2, "100% O 1s", "DFT's"]], "BEB_cross_section_Å²": {"10 eV": 0.172, "12 eV": 0.677, "15 eV": 1.57, "20 eV": 3.63, "30 eV": 6.96, "50 eV": 9.86, "70 eV": 10.6, "100 eV": 10.4, "200 eV": 8.43, "500 eV": 5.02, "1000 eV": 3.07}, "its_peak": {"eV": 78, "Å²": 10.6}, "BEB_rate_coefficient_for_Maxwellian_electrons_m³_per_s": {"kT = 2 eV": 3.3e-16, "kT = 3 eV": 2.3e-15, "kT = 5 eV": 1.4e-14, "kT = 10 eV": 7.1e-14}, "agreement": "Its first level, at 8.98 eV, is 1% above ωB97M-V's vertical ionisation energy. Its peak is 12% above that on Hartree–Fock's levels, and its rate at kT = 3 eV is 9% above theirs."}, "in_ωB97M-V": {"dipole_moment_D": 0.64, "mean_polarisability_Å³": 7.2}, "atoms_in_ωB97X-D3(BJ)_Å": "C 0.000 0.000 0.000; C 1.303 0.604 0.038; C 2.186 -0.418 0.106; O 1.536 -1.611 0.112; C 0.207 -1.336 0.046; H -0.955 0.500 -0.055; H 1.540 1.657 0.018; H 3.262 -0.466 0.153; H -0.452 -2.189 0.041", "run_times": ["ωB97X-D3(BJ) relaxations of a neutral species, with its vibrations, and its single points in four functionals and with spin–orbit coupling, and its ions at that structure, its Hartree–Fock orbitals and its dipole in small fields, in PySCF (9 atoms): 346 s on 4 vCPUs (AMD EPYC).", "ωB97X-D3(BJ) single points of a neutral and its cation, with the neutral's Hartree–Fock orbitals and G0W0 levels, in PySCF (9 atoms): 24 s on 4 vCPUs (AMD EPYC)."]}